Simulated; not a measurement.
{"formula": "K3PuZr2Te6", "space_group": "C2/m", "property": "orbital make-up of the electronic states", "method": {"name": "r²SCAN+rVV10, with Löwdin's projections of the states", "program": "our DFT code", "known_error": "In our tests on 61 crystals, our DFT code and VASP agreed within 0.05 eV on a centre and 1 point on a share nine times in ten, but another choice of orbitals often changes a share by 10 to 60% of itself, and typically moves a centre by 0.1 eV, or by 0.3 for an early metal's d and 0.7 for a metal's p."}, "notes": ["Our DFT code projects the states on free atoms' orbitals, made orthogonal by Löwdin's method, and our own script averages over energy, so counts and shares are approximate.", "A shell's centre is the mean energy of the middle 80% of its filled states, over all its element's atoms, and its marks are the means around their 10% and 90% points. Its count includes its share of the bonds, so a formally empty shell has one too.", "Energies are from the Fermi level, and states are counted down to −12 eV, or −17 for K 3p, Pu 6d, Zr 4d, Te 5s and Te 5p. A shell may have gaps between its marks, so its centre is a mean and needn't be a level. Weight in a distant band can pull a mark far out, and the centre too.", "In reality the 5f states of Pu are much changed by spin–orbit coupling and by correlation, which are left out, so their figures are only a rough guide.", "Densities of states are of both spins, and are converged to about 5%, except beside narrow peaks and in dips. Those at the Fermi level are averaged over about 0.1 eV, so beside a steep edge they take in its tail.", "The empty d shell of K isn't projected on, though those of Ca, Sr and Ba are. So the other atoms' figures take in part of that weight, and can read up to about a fifth higher than they would beside one of those three.", "The rest of the states lies in shells that aren't named, such as most elements' outer s, or in no orbital, as between the atoms. Most metals' empty p shells aren't projected on, so their neighbours' counts and shares take in part of that weight.", "The d shell of Pu is wide enough to take in part of the neighbours' states, so its weight in the filled states and at the Fermi level can be too high.", "These states are calculated without spin–orbit coupling, which would split Te 5p.", "The remaining notes are on the crystal's structure and ground state.", "A partly filled 5f shell has several states in r²SCAN, and a calculation can end in one that is up to 0.1 eV per atom above the lowest, with another gap and another ranking of the magnetic orders. In our tests, r²SCAN's volumes for metals with moments on plutonium ran from 6% too small to 10% too large.", "The ground state's moments on plutonium are the spins alone, without the orbital moments that spin–orbit coupling brings. The real moments on plutonium, and their order, may be quite different, and in many such metals they vanish.", "DFT can miss strong correlation in the 5f bands of plutonium, so the real states at the Fermi level may be quite different.", "r²SCAN+rVV10 can give a metal moments that are too large, or that the real one lacks, and can choose the wrong order."], "caution": "The crystal's structure or ground state is in some doubt; see the notes after the results.", "structure": {"cell": {"a": 7.481, "b": 12.974, "c": 8.538, "beta": 107.08}, "sites": [["K", "2a", 0, 0, 0], ["K", "4g", 0, 0.3398, 0], ["Pu", "2d", 0, 0.5, 0.5], ["Zr", "4h", 0, 0.1682, 0.5], ["Te", "4i", 0.2176, 0, 0.7063], ["Te", "8j", 0.2457, 0.3247, 0.7096]], "relaxed_in": "r²SCAN+rVV10", "starting_structure": "a calculated one from the Alexandria database"}, "values": {"filled_shells": {"K 3p": {"electrons_per_atom": 6.0, "centre_eV": -15.29, "lower_mark_eV": -15.4, "upper_mark_eV": -15.2}, "Pu 6d": {"electrons_per_atom": 2.2, "centre_eV": null, "lower_mark_eV": null, "upper_mark_eV": -1.6}, "Pu 5f": {"electrons_per_atom": 5.5, "centre_eV": -0.99, "lower_mark_eV": -2.0, "upper_mark_eV": -0.4}, "Zr 4d": {"electrons_per_atom": 2.8, "centre_eV": -2.95, "lower_mark_eV": null, "upper_mark_eV": -0.3}, "Te 5s": {"electrons_per_atom": 1.7, "centre_eV": -11.64, "lower_mark_eV": -12.1, "upper_mark_eV": -10.9}, "Te 5p": {"electrons_per_atom": 4.7, "centre_eV": -3.26, "lower_mark_eV": -4.5, "upper_mark_eV": -2.1}}, "states_at_the_fermi_level_per_eV_per_atom": 0.34, "mean_states_per_eV_per_atom_in_ranges_from_the_fermi_level": {"−1.5 to 0 eV": 0.39, "−0.3 to 0 eV": 0.27, "0 to 0.3 eV": 0.57, "0 to 1.5 eV": 0.66}, "shares_at_the_fermi_level_percent": {"Zr 4d": 50, "Pu 5f": 28, "Te 5p": 9, "Pu 6d": 7, "the rest": 5}, "states_at_the_fermi_level_per_eV_per_atom_of_its_element": {"Pu 6d": 0.27, "Pu 5f": 1.13, "Zr 4d": 1.02, "Te 5s": 0.002, "Te 5p": 0.063}}, "ground_state": {"method": "r²SCAN+rVV10", "program": "our DFT code", "energy_above_hull_meV_per_atom": 12, "magnetic_order": "antiferromagnetic", "kind_of_order_is_decided_in_this_method": false}, "notes_on_the_results": {"notes": ["Part of Pu 6d lies far down, among the s bands, which pull its lower mark down to −11.7 eV, and can pull its centre too, which comes out at −4.66 eV, so neither is given as a value.", "Part of Zr 4d lies far down, among the s bands, which pull its lower mark down to −7.0 eV, so that isn't given as a value.", "Within 1.5 eV of the Fermi level the density of states, per eV and atom and averaged over about 0.1 eV, is highest (1.05) at +0.35 eV. It stays above half of that from +0.12 to +0.97 eV. Unaveraged, it is under 0.002, as in a gap or a very light band, from about −1.23 to −0.98 eV.", "The remaining notes are on the crystal's structure and ground state.", "The magnetic order is undecided, since the lowest states are too close to rank with confidence.", "Spin–orbit coupling takes the ground state's density of states at the Fermi level from 0.34 to 0.43 per eV per atom."]}, "run_times": {"this_property": ["Our DFT code, r²SCAN+rVV10 single point with density of states (24 atoms, 108 k-points, 400-point k-mesh for the density of states, spin-polarised): 8.3 min on 16 vCPUs (AMD EPYC)."]}}